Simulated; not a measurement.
{"fragment": "Ti(NH3)", "formula": "TiH3N", "face": "TiN(100)", "about": "Part of a network of reactions for the thermal atomic layer deposition of TiN on itself. The slab was cut from the crystal at rev-vdW-DF2's lattice (a = 4.230 Å), and is 6.4 Å thick, with its lowest 50% of atoms held and N and Ti outermost. In rev-vdW-DF2 it had the lowest surface energy of 6 endings with the film's own formula, of 6 low-index faces that aren't polar, each in its smallest cell. In rev-vdW-DF2's tests of this slab with Cl, CO and an adatom, a finer k-mesh than the energies' moved an energy of adsorption by up to 0.03 eV (1.4%), a wider cell (where the site was the same) by 0.010 eV (0.5%), and more held layers by 0.12 eV (6.2%), where the percentages are of those energies' mean size. Its low work function can bring the program's warning of density in the vacuum, but 7.5 Å more vacuum moved the energies of NH₃, NH₂ and Br by under 0.001 eV (0.1% of their binding). Vibrations are taken on a rigid slab, so by the reduced mass the stretch of a bond to one of its N, other than H's, can be a quarter or more too low.", "method": "Plane-wave PAW DFT. rev-vdW-DF2 made the structures and vibrations, from starts that learned potentials proposed, and r²SCAN+rVV10, optB88-vdW and RPBE are single points on those structures. optB88-vdW is close kin to rev-vdW-DF2, so their agreement shows little, and RPBE has no dispersion, so it binds large fragments too weakly. A star marks what is adsorbed. Each fragment is alone in its cell on a clean face, where a film that grows is crowded and rough. Energies are electronic, with no zero-point energy unless they say so. The slab is Ti48N48, with its lowest 48 atoms held, in a cell of 1.07 nm² by 25 Å, with a dipole correction. Its k-mesh is 2×2 shifted for structures and 3×3 for energies, which are extrapolated from a Gaussian smearing of 0.2 eV. Each energy had a search for lower electronic states. rev-vdW-DF2's also tested for a magnet, and the other methods have spin only where it found one. Free molecules and solids were relaxed in rev-vdW-DF2 too, in cells and meshes of their own, and each method has one cutoff for them and the slab. Atoms count as bonded within 1.22 times the sum of their covalent radii plus 0.1 Å, and hollows of different stacking aren't told apart. Wavenumbers are with the slab held still, so by the reduced mass the stretch of a bond to one of its atoms is too low, by up to about half where that atom is much the lighter.", "search": "The learned potential PET-MAD relaxed 40 starts, which were made by docking it at random sites. It then tried 16 changes to the lowest. Another learned potential relaxed 96 more starts. DFT relaxed 9 of the proposed structures.", "known_errors": ["Against 9 binding energies of H, O and small molecules on Ru, Rh and Ir, derived from measurements, the mean absolute error was 0.33 eV (29% of the mean size) in rev-vdW-DF2, 0.49 (43%) in r²SCAN+rVV10, 0.33 (29%) in optB88-vdW and 0.29 (25%) in RPBE. In rev-vdW-DF2, all of them were too strong. RPBE's error is mostly that of NH₃ and two alkanes, which it binds too weakly or not at all. In rev-vdW-DF2, 7 differences between them of over 0.2 eV (0.61 on average) were 25% off, and 100% had the right sign. So rev-vdW-DF2 missed our pass mark (0.2 eV and 25%, with differences under 50% off and 85% right in sign). Trends between faces are barely tested. No measured case had a halogen, a precursor or a large ligand, or was on Mo or a compound.", "In all 26 whole reactions that were checked against tabulated enthalpies (of metal halides, carbonyls and RuO₄), all four methods put the way from the gaseous precursor to the film too far uphill, by a mean 1.6 to 1.9 eV a molecule (47% to 57% of the mean size). Their spread doesn't show this error, and how it's shared among the steps is unknown.", "A random 75 early fragments were searched again, about three times as hard and from another seed. In rev-vdW-DF2 that found a state over 0.1 eV lower (3% of a mean formation energy) in 6 of them, by at most 0.8 eV. The larger ones among them had had about 50 to 65 starts on PET-MAD, where later ones have 112."], "formation_energy_eV": {"reaction": "Ti(solid) + NH3(g) → Ti(NH3)*", "rev-vdW-DF2": 1.01, "r²SCAN+rVV10": 1.16, "optB88-vdW": 0.95, "RPBE": 1.61, "range": "0.66 eV, 56% of their mean size (0.21 eV without RPBE)", "signs": "agree"}, "in_rev-vdW-DF2": {"bonded": "Ti to 2 N and 2 Ti", "bonds_to_the_slab_Å": {"Ti1–N(s)": [2.02, 2.06], "Ti1–Ti(s)": [2.46, 2.46]}, "own_bonds_Å": {"Ti1–N2": 2.25, "N2–H3": 1.03, "N2–H4": 1.02, "N2–H5": 1.03}, "bader_charge_e": 0.88, "bader_charges_e": {"Ti1": 0.94, "N2": -1.14, "H3": 0.36, "H4": 0.36, "H5": 0.36}, "work_function_eV": {"clean": 3.17, "with_it": 2.27}, "d_band_centre_of_the_bonded_atoms_when_clean_eV": 0.79, "largest_move_of_a_slab_atom_Å": 0.21, "wavenumbers_cm-1": "33 48 117 149 218 245 366 441 458 1143 1569 1581 3260 3353 3410", "poses_and_their_eV_above_it_on_the_structures_mesh": [["Ti to 2 N and 2 Ti", 0.0], ["Ti to 1 N and 4 Ti", 0.01]], "structure_Å": "Ti1 0.00 0.00 1.62; N2 -0.62 -0.92 3.58; H3 -0.26 -1.88 3.59; H4 -0.33 -0.48 4.46; H5 -1.65 -0.96 3.58; Ti(s) -1.41 0.97 -0.15; Ti(s) 1.43 -0.93 -0.15; N(s) -0.77 -1.15 0.15; N(s) 0.79 1.19 0.14"}, "run_times": ["a search for a fragment's poses with the learned potential PET-MAD (101 atoms): 209 s on 16 vCPUs (AMD EPYC).", "relaxations with a learned potential, and not DFT (101 atoms): 22 s on one shared H100.", "rev-vdW-DF2 relaxation of a slab, 10 runs (96 to 101 atoms): 72 to 1,837 s each on 16 vCPUs (AMD EPYC, Intel Xeon).", "rev-vdW-DF2 single point on a slab, with a search for lower electronic states, 3 runs (96 to 101 atoms): 53 to 731 s each on 16 vCPUs (AMD EPYC, Intel Xeon).", "r²SCAN+rVV10 single point on a slab, with a search for lower electronic states, 2 runs (96 to 101 atoms): 141 to 215 s each on 16 vCPUs (AMD EPYC).", "optB88-vdW single point on a slab, with a search for lower electronic states, 2 runs (96 to 101 atoms): 53 to 74 s each on 16 vCPUs (AMD EPYC).", "RPBE single point on a slab, with a search for lower electronic states, 2 runs (96 to 101 atoms): 55 to 125 s each on 16 vCPUs (AMD EPYC, Intel Xeon).", "rev-vdW-DF2 single point on a slab, with a search for lower electronic states (101 atoms): 243 s on 32 vCPUs (Intel Xeon).", "rev-vdW-DF2 force constants of an adsorbate by finite differences in the DFT code (101 atoms): 409 s on 16 vCPUs (AMD EPYC)."]}